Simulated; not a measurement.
{"formula": "SnGeCl4", "space_group": "C2/m", "property": "effective masses", "method": {"name": "r²SCAN+rVV10 without spin–orbit coupling or phonons, as the bare bands' conductivity masses, averaged over each edge's carriers at 300 K", "program": "The DFT code and BoltzTraP2 26.3.1", "known_error": "In our tests against HSE06 with spin–orbit coupling, r²SCAN's mean masses were 8% off for the electrons of 12 semiconductors and 13% off for the holes of nine, which were mostly too light."}, "notes": ["The layers lie in the bc plane.", "A carrier's mass is the harmonic mean over directions.", "The distance to the next band is the least at one k-point, among the states within 0.1 eV of the edge.", "Spin–orbit coupling on its heavy atoms can change the masses markedly.", "Values are capped at 50 mₑ. A heavier mass is only rough, and the interpolation's noise can make it far too light.", "Coordinates of k are in the reciprocal axes of the conventional cell.", "The remaining notes are on the crystal's structure and ground state.", "The gap of a halide in r²SCAN+rVV10 is typically 25 to 35% too narrow, by our tests."], "structure": {"cell": {"a": 11.685, "b": 4.038, "c": 7.093, "beta": 102.02}, "sites": [["Sn", "2a", 0, 0, 0], ["Ge", "2d", 0, 0.5, 0.5], ["Cl", "4i", 0.1252, 0, 0.3915], ["Cl", "4i", 0.3683, 0, 0.1419]], "relaxed_in": "r²SCAN+rVV10", "starting_structure": "a calculated one from the Alexandria database"}, "values": {"electron_mass_mₑ": 0.64, "electron_masses_by_direction_mₑ": {"along b": 0.41, "along c": 0.45, "normal to the bc plane": "over 50"}, "electron_mass_within_layers_mₑ": 0.43, "electron_density_of_states_mass_mₑ": 1.6, "effective_density_of_conduction_states_at_300_K_per_cm3": 5e+19, "conduction_bottom_at": "zone-boundary point k = (1, 0, 0)", "distance_to_the_next_conduction_band_eV": 0.7, "hole_mass_mₑ": 2.0, "hole_masses_by_direction_mₑ": {"at 5° from c": 1.5, "along b": 1.9, "at 5° from the normal to the bc plane": 3.6}, "hole_mass_within_layers_mₑ": 1.7, "hole_density_of_states_mass_mₑ": 8.6, "effective_density_of_valence_states_at_300_K_per_cm3": 6.3e+20, "valence_top_at": "near k = (1, 0.44, 0)", "distance_to_the_next_valence_band_eV": 0.14}, "ground_state": {"method": "r²SCAN+rVV10", "program": "dft", "energy_above_hull_meV_per_atom": 102, "magnetic_order": "none"}, "notes_on_the_results": {"notes": ["Electrons, whose edge lies at the zone-boundary point k = (1, 0, 0): 0.41 mₑ along b, 0.45 along c and 60 normal to the bc plane, with a harmonic mean of 0.64. Within the layers the mass runs from 0.41 mₑ along b to 0.45 along c, with a harmonic mean of 0.43. Their density-of-states mass, with all bands and valleys, is 1.58 mₑ. At the edge's own wavevector, the next band lies 0.79 eV higher. Among the states within 0.1 eV of the edge, that vertical distance falls to about 0.70 eV.", "The valence band comes within 0.02 eV of its top at a point near k = (0.22, 0.27, 0.13) too."]}, "run_times": {"this_property": ["r²SCAN+rVV10 single point with band energies, 2 runs (6 atoms, 60 k-points): 5 s (bands at 1 k-point) and 17 s (bands at 86 k-points) on 4 vCPUs (Intel Xeon).", "r²SCAN+rVV10 single point with band energies, 4 runs (6 atoms, 60 k-points): from 4 s (bands at 256 k-points) to 12 s (bands at 320 k-points) on 16 vCPUs, summing to 30 s.", "BoltzTraP2, band interpolation and Boltzmann transport (6 atoms, 3 bands, 591 irreducible k-points): 6 s on 4 vCPUs (AMD EPYC).", "Together these used 9.9 vCPU-minutes."]}}